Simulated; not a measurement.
{"material": "YPd₃ on ZnS(110)", "family": "metallic compounds on III–V and II–VI semiconductors", "design": {"semiconductor": "ZnS", "face": "(110)", "contact": "YPd3"}, "name": "YPd₃ on ZnS(110)", "semiconductor": "ZnS", "semiconductor_face": "(110)", "contact": "YPd3", "contact_structure": "relaxed from COD 1522384", "contact_space_group": "Pm-3m", "spin": "none, so any magnetic order is left out", "terminating_element": null, "segregated_element": null, "method": "Periodic cells of alternating semiconductor and contact, each with two interfaces and its own orientation of the contact, which takes the strain. The learned potential PET-MAD chose each cell's endings and arrangement. Our DFT code then relaxed all but the semiconductor's middle in r²SCAN (PAW, 480 eV). A barrier joins r²SCAN's Fermi level to the bulk's HSE06 band edges through the electrostatic potential in that middle, with spin–orbit coupling in the valence edge. It and the interface energy are means of the cell's two interfaces. The interface energy is against the bulk semiconductor and the strained contact, whose strain energy is the learned potential's, at the chemical potentials given, which are in the middle of any range that is left free, and against the pure element for any added atoms. That with no reservoir has each cell at the potentials that favour it least, of those that the two crystals allow. A relaxation has settled once its forces are under 0.12 eV/Å and the next step promises under 0.03 eV, or once they are under 0.35 eV/Å and two steps have gained under 0.03 eV.", "check_against_measurements": {"summary": "This method failed its comparison with measurements on such contacts. Against 47 published barriers of cleanly laid contacts on III–V crystals, nearly all pure metals and two on an antimony-covered face, it was 0.30 eV off (root mean square), and 0.19 eV too low on average. The difference between two contacts on one crystal was 0.22 eV off, which is worse than the 0.17 eV of predicting none, though the difference between two semiconductors under one metal did beat that. These compounds, the ordered alloys and interface energies are unchecked. So these values are this method's, and aren't known to be a real contact's.", "properties": {}}, "notes": ["every interface is clean and at 0 K; the search lets the outer 3 to 4 Å of each crystal mix, which for a reactive metal can take up most or all of the contact, as that may be only 11 Å thick", "the search is short and can miss the lowest arrangement, and the barriers have no image lowering or band bending", "the k-mesh is shifted to leave out the zone's centre, so states at a band's very edge aren't sampled; a negative barrier means that the Fermi level lies in the band, and its size is rough", "VASP supplied the band edges' small steps from the k-mesh to the true extrema, and the spin–orbit shift", "the comparison with measurements above has no II–VI crystal; in a separate one, electron barriers on ZnS, ZnTe and CdTe were nearly 0.4 eV too low"], "caution": "Some of these results are doubtful; see the notes after them.", "electron_barrier_eV": 1.56, "hole_barrier_eV": 1.8, "hse06_band_gap_eV": 3.36, "interface_energy_J_per_m2": 0.07, "interface_energy_with_no_reservoir_J_per_m2": 1.5, "values_are": "means over the cells", "cells_without_a_result": 0, "barrier_standard_error_eV": 0.13, "barrier_standard_error_is": "from these cells' scatter", "chemical_potentials_against_the_elements_eV": {"Zn": -0.98, "S": -0.98, "Y": -1.81, "Pd": -0.6}, "cells": [{"contact_face": "(100)", "contact_strains_percent": [4.0, -1.9], "area_angstrom2": 102.6, "formula": "Pd60S66Y25Zn58", "electron_barrier_eV": 1.68, "hole_barrier_eV": 1.67, "interface_energy_J_per_m2": 0.16, "rough_electron_barriers_at_the_semiconductors_upper_and_lower_faces_from_the_field_in_its_middle_eV": [1.61, 1.76], "k_mesh": [4, 2, 1], "largest_force_eV_per_angstrom": 0.063, "relaxation_settled": true, "thickest_mixed_layer_angstrom": 2.2, "contact_atoms": 85, "contact_atoms_over_3.6_angstrom_from_the_semiconductors": 59, "structure_from_the_learned_potential": {"lattice_angstrom": [[-7.62, 5.388, 0.0], [-3.81, -10.776, 0.0], [-3.947, -2.608, 39.087]], "species": ["Pd", "Pd", "Pd", "Pd", "Pd", "Pd", "Pd", "Pd", "Pd", "Pd", "Pd", "Pd", "Y", "Pd", "Pd", "Pd", "Pd", "Pd", "Y", "Pd", "Y", "Y", "Y", "Y", "S", "S", "S", "S", "S", "Zn", "S", "Zn", "Y", "S", "S", "S", "S", "Zn", "Zn", "S", "Zn", "Zn", "Zn", "Zn", "Zn", "Zn", "Zn", "S", "S", "S", "S", "S", "S", "S", "S", "S", "S", "Zn", "Zn", "Zn", "Zn", "Zn", "S", "S", "S", "S", "S", "Zn", "Zn", "Zn", "Zn", "Zn", "S", "S", "S", "S", "S", "Zn", "Zn", "Zn", "Zn", "Zn", "S", "S", "S", "S", "S", "Zn", "Zn", "Zn", "Zn", "Zn", "S", "S", "S", "S", "S", "Zn", "Zn", "Zn", "Zn", "Zn", "S", "S", "S", "S", "S", "Zn", "Zn", "Zn", "Zn", "Zn", "S", "S", "S", "S", "S", "Zn", "Zn", "Zn", "Zn", "Zn", "S", "S", "S", "S", "Zn", "S", "Zn", "Zn", "Zn", "Zn", "Zn", "Zn", "S", "Zn", "S", "Zn", "Zn", "S", "S", "S", "S", "Zn", "S", "Zn", "S", "S", "S", "Y", "Y", "Y", "Y", "Y", "Y", "Pd", "Pd", "Pd", "Pd", "Pd", "Pd", "Pd", "Pd", "Pd", "Pd", "Pd", "Pd", "Pd", "Pd", "Pd", "Pd", "Pd", "Pd", "Y", "Y", "Y", "Y", "Y", "Y", "Pd", "Pd", "Pd", "Pd", "Pd", "Pd", "Pd", "Pd", "Pd", "Pd", "Pd", "Pd", "Pd", "Pd", "Pd", "Pd", "Pd", "Pd", "Y", "Y", "Y", "Y", "Y", "Y", "Pd", "Pd", "Pd", "Pd", "Pd", "Pd"], "cartesian_positions_angstrom": [[-9.15, 0.459, -15.697], [-5.541, -6.687, -15.619], [-10.127, -2.376, -15.638], [-11.152, -4.918, -15.607], [-4.589, -3.977, -15.607], [-2.603, 1.385, -15.602], [-3.582, -1.322, -15.589], [-6.385, -0.39, -15.546], [-5.537, 2.301, -15.535], [-8.265, 3.146, -15.552], [-7.305, -3.154, -15.515], [-8.354, -5.705, -15.473], [-3.462, -5.947, -13.841], [-2.484, -3.19, -13.849], [-8.374, -1.361, -13.826], [-4.61, -8.583, -13.724], [-4.51, 0.554, -13.725], [-6.38, 4.239, -13.646], [-7.489, -7.572, -13.569], [-6.399, -4.882, -13.539], [-1.667, -0.432, -13.491], [-5.586, -2.037, -13.184], [-7.29, 1.454, -13.146], [-9.2, -3.933, -12.871], [-4.061, -3.986, -12.254], [-3.419, -7.623, -11.765], [-7.5, -0.836, -11.681], [-3.698, -0.654, -11.658], [-7.614, 3.894, -11.579], [-5.578, -8.421, -11.306], [-6.725, -6.355, -11.336], [-2.208, -2.538, -11.283], [-4.171, -5.533, -10.028], [-9.451, -4.186, -9.767], [-5.721, 1.532, -9.66], [-5.894, -3.712, -9.479], [-1.963, -3.976, -9.503], [-7.476, 5.229, -9.547], [-7.547, 0.165, -9.491], [-1.814, 1.196, -9.394], [-3.937, 0.165, -9.444], [-7.53, -5.307, -9.312], [-9.484, -2.79, -7.82], [-5.709, 2.639, -7.657], [-1.943, -2.651, -7.576], [-5.668, -8.131, -7.547], [-5.748, -2.598, -7.529], [-3.775, -6.788, -7.663], [-7.686, -1.281, -7.666], [-3.827, -1.285, -7.624], [-7.606, 4.004, -7.599], [-7.577, -6.801, -7.569], [-5.707, -4.041, -5.7], [-5.731, 1.34, -5.711], [-1.932, -4.03, -5.708], [-5.695, -9.462, -5.67], [-9.501, -4.017, -5.784], [-3.82, 0.017, -5.697], [-7.614, -5.386, -5.709], [0.045, 0.0, -5.718], [-3.81, -5.404, -5.736], [-7.653, 0.006, -5.722], [-3.81, -1.347, -3.81], [-7.62, -6.735, -3.81], [-7.62, 4.041, -3.81], [-3.81, -6.735, -3.81], [-7.62, -1.347, -3.81], [-5.715, -8.082, -3.81], [-5.715, -2.694, -3.81], [-9.525, -2.694, -3.81], [-1.905, -2.694, -3.81], [-5.715, 2.694, -3.81], [-5.715, -9.429, -1.905], [-5.715, -4.041, -1.905], [-9.525, -4.041, -1.905], [-1.905, -4.041, -1.905], [-5.715, 1.347, -1.905], [-3.81, -5.388, -1.905], [-3.81, 0.0, -1.905], [-7.62, 0.0, -1.905], [-3.81, -10.776, -1.905], [-7.62, -5.388, -1.905], [-3.81, -6.735, 0.0], [-3.81, -1.347, 0.0], [-7.62, -1.347, 0.0], [-7.62, 4.041, 0.0], [-7.62, -6.735, 0.0], [-1.905, -2.694, 0.0], [-5.715, -8.082, 0.0], [-5.715, 2.694, 0.0], [-9.525, -2.694, 0.0], [-5.715, -2.694, 0.0], [-1.905, -4.041, 1.905], [-5.715, -9.429, 1.905], [-5.715, 1.347, 1.905], [-9.525, -4.041, 1.905], [-5.715, -4.041, 1.905], [-3.81, -10.776, 1.905], [-3.81, -5.388, 1.905], [-7.62, -5.388, 1.905], [-7.62, 0.0, 1.905], [-3.81, 0.0, 1.905], [-7.62, 4.041, 3.81], [-3.81, -6.735, 3.81], [-7.62, -6.735, 3.81], [-7.62, -1.347, 3.81], [-3.81, -1.347, 3.81], [-9.525, -2.694, 3.81], [-1.905, -2.694, 3.81], [-5.715, -2.694, 3.81], [-5.715, 2.694, 3.81], [-5.715, -8.082, 3.81], [-9.524, -4.068, 5.688], [-1.888, -4.036, 5.709], [-5.729, -4.035, 5.746], [-5.716, 1.404, 5.782], [-5.724, -9.452, 5.71], [-7.587, 0.012, 5.706], [-0.005, -0.022, 5.741], [-3.841, 0.016, 5.697], [-7.614, -5.406, 5.726], [-3.816, -5.356, 5.667], [-3.836, -6.787, 7.48], [-3.844, -1.394, 7.567], [-7.591, -1.354, 7.612], [-7.614, -6.709, 7.671], [-1.891, -2.64, 7.571], [-7.617, 4.077, 7.721], [-9.515, -2.68, 7.544], [-5.758, -8.103, 7.612], [-5.725, -2.765, 7.719], [-5.709, 2.693, 7.777], [-3.918, -5.432, 9.332], [-3.942, -0.019, 9.372], [-1.916, -4.151, 9.364], [-7.503, 0.063, 9.436], [-9.455, -4.062, 9.421], [-7.472, -5.333, 9.547], [-0.055, 0.141, 9.567], [-2.057, 1.336, 9.518], [-5.629, -3.944, 9.736], [-5.698, 1.446, 9.756], [-4.062, -7.042, 10.975], [-9.566, -2.434, 11.011], [-7.517, -1.389, 11.398], [-2.517, -3.584, 11.445], [-3.784, -1.122, 11.484], [-7.714, -6.388, 11.631], [-7.601, 4.919, 11.854], [-3.148, 1.896, 11.997], [-5.551, -2.967, 12.77], [-9.311, -4.922, 13.286], [-7.516, 0.607, 13.277], [-3.682, -6.539, 13.452], [-1.892, -1.332, 13.464], [-8.52, -2.217, 13.481], [-4.63, -9.396, 13.508], [-6.573, 3.205, 13.502], [-4.684, -0.154, 13.504], [-6.463, -5.683, 13.513], [-2.752, -3.957, 13.791], [-6.54, -1.255, 15.298], [-5.59, -7.562, 15.33], [-2.79, 0.641, 15.348], [-5.595, 1.486, 15.368], [-8.39, -6.684, 15.352], [-10.32, -3.072, 15.38], [-7.468, -3.916, 15.375], [-4.775, -4.754, 15.412], [-3.855, -2.072, 15.429], [-7.454, 5.017, 15.45], [-8.371, 2.337, 15.489], [-9.292, -0.405, 15.476], [-1.826, -1.209, 17.394], [-7.436, 0.526, 17.436], [-5.636, -3.007, 17.468], [-3.717, -6.625, 17.386], [-9.348, -4.868, 17.4], [-3.676, 2.362, 17.437], [-4.63, -9.318, 17.398], [-6.51, 3.238, 17.448], [-4.652, -0.299, 17.438], [-2.754, -3.922, 17.375], [-8.441, -2.163, 17.461], [-6.542, -5.742, 17.421], [-2.731, 0.56, 19.454], [-8.453, 2.354, 19.403], [-6.55, -1.229, 19.496], [-4.638, -4.828, 19.439], [-10.35, -3.039, 19.417], [-8.435, -6.628, 19.47], [-7.491, 5.049, 19.414], [-5.588, 1.458, 19.48], [-3.693, -2.136, 19.442], [-9.41, -0.329, 19.419], [-7.493, -3.94, 19.477], [-5.58, -7.532, 19.453], [-1.744, -1.27, 21.424], [-7.56, 0.592, 21.491], [-5.582, -3.055, 21.499], [-3.651, -6.632, 21.429], [-9.425, -4.812, 21.472], [-3.675, 2.342, 21.484], [-4.603, -9.355, 21.459], [-6.567, 3.26, 21.456], [-4.644, -0.339, 21.48], [-2.734, -3.931, 21.469], [-8.45, -2.109, 21.482], [-6.547, -5.736, 21.489]]}, "structure_relaxed_in_r2scan": {"lattice_angstrom": [[-7.62, 5.388, 0.0], [-3.81, -10.776, 0.0], [-3.952, -2.607, 39.063]], "species": ["Pd", "Pd", "Pd", "Pd", "Pd", "Pd", "Pd", "Pd", "Pd", "Pd", "Pd", "Pd", "Y", "Pd", "Pd", "Pd", "Pd", "Pd", "Y", "Pd", "Y", "Y", "Y", "Y", "S", "S", "S", "S", "S", "Zn", "S", "Zn", "Y", "S", "S", "S", "S", "Zn", "Zn", "S", "Zn", "Zn", "Zn", "Zn", "Zn", "Zn", "Zn", "S", "S", "S", "S", "S", "S", "S", "S", "S", "S", "Zn", "Zn", "Zn", "Zn", "Zn", "S", "S", "S", "S", "S", "Zn", "Zn", "Zn", "Zn", "Zn", "S", "S", "S", "S", "S", "Zn", "Zn", "Zn", "Zn", "Zn", "S", "S", "S", "S", "S", "Zn", "Zn", "Zn", "Zn", "Zn", "S", "S", "S", "S", "S", "Zn", "Zn", "Zn", "Zn", "Zn", "S", "S", "S", "S", "S", "Zn", "Zn", "Zn", "Zn", "Zn", "S", "S", "S", "S", "S", "Zn", "Zn", "Zn", "Zn", "Zn", "S", "S", "S", "S", "Zn", "S", "Zn", "Zn", "Zn", "Zn", "Zn", "Zn", "S", "Zn", "S", "Zn", "Zn", "S", "S", "S", "S", "Zn", "S", "Zn", "S", "S", "S", "Y", "Y", "Y", "Y", "Y", "Y", "Pd", "Pd", "Pd", "Pd", "Pd", "Pd", "Pd", "Pd", "Pd", "Pd", "Pd", "Pd", "Pd", "Pd", "Pd", "Pd", "Pd", "Pd", "Y", "Y", "Y", "Y", "Y", "Y", "Pd", "Pd", "Pd", "Pd", "Pd", "Pd", "Pd", "Pd", "Pd", "Pd", "Pd", "Pd", "Pd", "Pd", "Pd", "Pd", "Pd", "Pd", "Y", "Y", "Y", "Y", "Y", "Y", "Pd", "Pd", "Pd", "Pd", "Pd", "Pd"], "cartesian_positions_angstrom": [[-9.118, 0.462, -15.656], [-5.55, -6.679, -15.605], [-10.089, -2.396, -15.598], [-11.149, -4.918, -15.582], [-4.61, -3.974, -15.594], [-2.587, 1.392, -15.574], [-3.573, -1.298, -15.581], [-6.386, -0.383, -15.522], [-5.525, 2.3, -15.511], [-8.259, 3.147, -15.527], [-7.306, -3.167, -15.475], [-8.358, -5.696, -15.429], [-3.457, -5.941, -13.872], [-2.52, -3.184, -13.843], [-8.362, -1.377, -13.78], [-4.561, -8.56, -13.707], [-4.482, 0.549, -13.686], [-6.398, 4.235, -13.618], [-7.482, -7.563, -13.582], [-6.381, -4.895, -13.466], [-1.653, -0.415, -13.493], [-5.589, -2.014, -13.231], [-7.285, 1.456, -13.191], [-9.204, -3.956, -12.862], [-4.125, -3.998, -12.277], [-3.37, -7.566, -11.743], [-7.459, -0.795, -11.688], [-3.702, -0.697, -11.653], [-7.621, 3.849, -11.569], [-5.543, -8.432, -11.364], [-6.722, -6.362, -11.33], [-2.211, -2.571, -11.315], [-4.214, -5.528, -10.034], [-9.468, -4.207, -9.765], [-5.715, 1.524, -9.638], [-5.93, -3.705, -9.472], [-1.982, -3.989, -9.517], [-7.502, 5.214, -9.556], [-7.549, 0.165, -9.502], [-1.814, 1.208, -9.418], [-3.927, 0.155, -9.461], [-7.545, -5.326, -9.32], [-9.492, -2.79, -7.832], [-5.709, 2.636, -7.65], [-1.952, -2.66, -7.591], [-5.666, -8.132, -7.565], [-5.751, -2.592, -7.529], [-3.78, -6.78, -7.664], [-7.694, -1.279, -7.665], [-3.828, -1.287, -7.622], [-7.613, 3.992, -7.596], [-7.58, -6.805, -7.563], [-5.711, -4.038, -5.698], [-5.732, 1.337, -5.703], [-1.934, -4.032, -5.71], [-5.693, -9.459, -5.674], [-9.506, -4.018, -5.787], [-3.818, 0.016, -5.7], [-7.618, -5.386, -5.712], [0.042, -0.005, -5.725], [-3.814, -5.406, -5.741], [-7.656, 0.004, -5.725], [-3.81, -1.347, -3.81], [-7.62, -6.735, -3.81], [-7.62, 4.041, -3.81], [-3.81, -6.735, -3.81], [-7.62, -1.347, -3.81], [-5.715, -8.082, -3.81], [-5.715, -2.694, -3.81], [-9.525, -2.694, -3.81], [-1.905, -2.694, -3.81], [-5.715, 2.694, -3.81], [-5.715, -9.429, -1.905], [-5.715, -4.041, -1.905], [-9.525, -4.041, -1.905], [-1.905, -4.041, -1.905], [-5.715, 1.347, -1.905], [-3.81, -5.388, -1.905], [-3.81, 0.0, -1.905], [-7.62, 0.0, -1.905], [-3.81, -10.776, -1.905], [-7.62, -5.388, -1.905], [-3.81, -6.735, 0.0], [-3.81, -1.347, 0.0], [-7.62, -1.347, 0.0], [-7.62, 4.041, 0.0], [-7.62, -6.735, 0.0], [-1.905, -2.694, 0.0], [-5.715, -8.082, 0.0], [-5.715, 2.694, 0.0], [-9.525, -2.694, 0.0], [-5.715, -2.694, 0.0], [-1.905, -4.041, 1.905], [-5.715, -9.429, 1.905], [-5.715, 1.347, 1.905], [-9.525, -4.041, 1.905], [-5.715, -4.041, 1.905], [-3.81, -10.776, 1.905], [-3.81, -5.388, 1.905], [-7.62, -5.388, 1.905], [-7.62, 0.0, 1.905], [-3.81, 0.0, 1.905], [-7.62, 4.041, 3.81], [-3.81, -6.735, 3.81], [-7.62, -6.735, 3.81], [-7.62, -1.347, 3.81], [-3.81, -1.347, 3.81], [-9.525, -2.694, 3.81], [-1.905, -2.694, 3.81], [-5.715, -2.694, 3.81], [-5.715, 2.694, 3.81], [-5.715, -8.082, 3.81], [-9.524, -4.062, 5.694], [-1.887, -4.031, 5.71], [-5.728, -4.034, 5.74], [-5.715, 1.402, 5.776], [-5.725, -9.452, 5.705], [-7.588, 0.016, 5.706], [-0.003, -0.024, 5.749], [-3.842, 0.017, 5.698], [-7.616, -5.404, 5.728], [-3.814, -5.349, 5.666], [-3.832, -6.777, 7.48], [-3.846, -1.399, 7.561], [-7.593, -1.348, 7.602], [-7.616, -6.702, 7.671], [-1.892, -2.645, 7.594], [-7.616, 4.073, 7.726], [-9.514, -2.672, 7.558], [-5.757, -8.086, 7.596], [-5.732, -2.764, 7.722], [-5.704, 2.695, 7.777], [-3.928, -5.427, 9.34], [-3.937, -0.025, 9.364], [-1.917, -4.15, 9.389], [-7.509, 0.043, 9.454], [-9.467, -4.039, 9.444], [-7.484, -5.315, 9.551], [-0.048, 0.14, 9.576], [-2.047, 1.329, 9.477], [-5.639, -3.939, 9.728], [-5.694, 1.434, 9.736], [-4.07, -7.025, 10.985], [-9.578, -2.456, 11.094], [-7.499, -1.394, 11.383], [-2.563, -3.565, 11.453], [-3.772, -1.119, 11.482], [-7.726, -6.4, 11.614], [-7.619, 4.961, 11.883], [-3.105, 1.895, 11.946], [-5.558, -2.948, 12.805], [-9.296, -4.942, 13.324], [-7.494, 0.588, 13.298], [-3.692, -6.536, 13.472], [-1.902, -1.316, 13.508], [-8.517, -2.202, 13.464], [-4.626, -9.417, 13.509], [-6.622, 3.243, 13.481], [-4.641, -0.16, 13.505], [-6.5, -5.693, 13.499], [-2.742, -3.949, 13.804], [-6.531, -1.266, 15.269], [-5.581, -7.559, 15.319], [-2.792, 0.661, 15.359], [-5.598, 1.5, 15.339], [-8.398, -6.686, 15.358], [-10.313, -3.068, 15.371], [-7.474, -3.905, 15.366], [-4.8, -4.74, 15.372], [-3.86, -2.078, 15.427], [-7.449, 5.022, 15.481], [-8.354, 2.328, 15.479], [-9.272, -0.406, 15.454], [-1.825, -1.21, 17.406], [-7.42, 0.529, 17.438], [-5.624, -3.011, 17.475], [-3.72, -6.607, 17.378], [-9.341, -4.863, 17.417], [-3.675, 2.368, 17.443], [-4.624, -9.311, 17.391], [-6.505, 3.239, 17.452], [-4.644, -0.303, 17.423], [-2.744, -3.923, 17.328], [-8.431, -2.163, 17.438], [-6.535, -5.734, 17.4], [-2.724, 0.562, 19.455], [-8.457, 2.346, 19.402], [-6.549, -1.231, 19.491], [-4.633, -4.825, 19.438], [-10.35, -3.034, 19.41], [-8.424, -6.626, 19.47], [-7.498, 5.051, 19.42], [-5.582, 1.456, 19.475], [-3.688, -2.133, 19.44], [-9.404, -0.334, 19.404], [-7.486, -3.938, 19.477], [-5.579, -7.522, 19.447], [-1.742, -1.274, 21.421], [-7.562, 0.588, 21.475], [-5.569, -3.041, 21.479], [-3.648, -6.625, 21.413], [-9.435, -4.808, 21.455], [-3.663, 2.344, 21.465], [-4.602, -9.347, 21.48], [-6.56, 3.26, 21.449], [-4.638, -0.332, 21.494], [-2.731, -3.938, 21.467], [-8.453, -2.11, 21.492], [-6.548, -5.73, 21.521]]}}, {"contact_face": "(100)", "contact_strains_percent": [-1.3, -7.0], "area_angstrom2": 61.6, "formula": "Pd38S44Y16Zn38", "electron_barrier_eV": 1.43, "hole_barrier_eV": 1.93, "interface_energy_J_per_m2": -0.02, "rough_electron_barriers_at_the_semiconductors_upper_and_lower_faces_from_the_field_in_its_middle_eV": [1.21, 1.65], "k_mesh": [6, 2, 1], "largest_force_eV_per_angstrom": 0.083, "relaxation_settled": true, "thickest_mixed_layer_angstrom": 1.8, "contact_atoms": 54, "contact_atoms_over_3.6_angstrom_from_the_semiconductors": 32, "structure_from_the_learned_potential": {"lattice_angstrom": [[0.0, 5.388, 0.0], [-11.43, 0.0, 0.0], [2.493, -0.458, 41.771]], "species": ["Pd", "Pd", "Pd", "Pd", "Pd", "Pd", "Pd", "Pd", "S", "Pd", "Pd", "Pd", "Y", "Y", "Y", "Y", "S", "S", "S", "S", "S", "S", "Zn", "Zn", "Zn", "Zn", "Zn", "Zn", "S", "S", "S", "S", "S", "S", "Zn", "Zn", "Zn", "S", "S", "S", "Zn", "Zn", "Zn", "S", "S", "S", "Zn", "Zn", "Zn", "S", "S", "S", "Zn", "Zn", "Zn", "S", "S", "S", "Zn", "Zn", "Zn", "S", "S", "S", "Zn", "Zn", "Zn", "S", "S", "S", "Zn", "Zn", "Zn", "S", "S", "S", "Zn", "Zn", "Zn", "Zn", "Zn", "S", "Zn", "S", "S", "Zn", "S", "S", "Zn", "S", "Zn", "Zn", "S", "S", "Zn", "S", "Y", "S", "Y", "Y", "Y", "Pd", "Pd", "Pd", "Pd", "Pd", "Pd", "Pd", "Pd", "Pd", "Pd", "Pd", "Y", "Y", "Y", "Y", "Pd", "Pd", "Pd", "Pd", "Pd", "Pd", "Pd", "Pd", "Pd", "Pd", "Pd", "Pd", "Y", "Y", "Y", "Y", "Pd", "Pd", "Pd", "Pd"], "cartesian_positions_angstrom": [[-5.482, 3.772, -15.573], [-8.311, 3.67, -15.501], [-11.284, 3.773, -15.438], [-5.536, 1.104, -15.47], [-8.298, 0.998, -15.418], [-11.194, 1.112, -15.37], [-2.654, 3.824, -15.347], [-2.626, 1.192, -15.324], [-9.454, 2.047, -13.536], [-6.763, 4.953, -13.546], [-1.247, 5.23, -13.43], [-4.642, 2.477, -13.344], [-4.068, 5.217, -13.288], [-9.721, 4.748, -13.233], [-1.78, 2.44, -12.222], [-7.226, 1.935, -11.796], [-0.194, 4.366, -11.461], [-7.731, 4.528, -11.421], [-3.957, 3.598, -11.227], [-9.454, 1.506, -9.619], [-1.93, 1.345, -9.631], [-5.762, 1.322, -9.528], [-3.842, 5.356, -9.536], [-11.366, 5.549, -9.459], [-7.692, 5.476, -9.183], [-1.911, 2.696, -7.713], [-9.556, 2.696, -7.642], [-5.679, 2.68, -7.633], [-0.003, 4.073, -7.653], [-3.805, 4.051, -7.621], [-7.619, 3.982, -7.512], [-1.9, 1.379, -5.754], [-9.541, 1.349, -5.726], [-5.702, 1.348, -5.715], [-11.446, -0.001, -5.718], [-7.621, 0.03, -5.672], [-3.788, 0.012, -5.71], [-11.43, 4.041, -3.81], [-7.62, 4.041, -3.81], [-3.81, 4.041, -3.81], [-9.525, 2.694, -3.81], [-5.715, 2.694, -3.81], [-1.905, 2.694, -3.81], [-9.525, 1.347, -1.905], [-5.715, 1.347, -1.905], [-1.905, 1.347, -1.905], [-7.62, 0.0, -1.905], [-3.81, 0.0, -1.905], [-11.43, 0.0, -1.905], [-7.62, 4.041, 0.0], [-3.81, 4.041, 0.0], [-11.43, 4.041, 0.0], [-5.715, 2.694, 0.0], [-1.905, 2.694, 0.0], [-9.525, 2.694, 0.0], [-5.715, 1.347, 1.905], [-1.905, 1.347, 1.905], [-9.525, 1.347, 1.905], [-3.81, 0.0, 1.905], [-11.43, 0.0, 1.905], [-7.62, 0.0, 1.905], [-3.81, 4.041, 3.81], [-11.43, 4.041, 3.81], [-7.62, 4.041, 3.81], [-1.905, 2.694, 3.81], [-9.525, 2.694, 3.81], [-5.715, 2.694, 3.81], [-1.909, 1.351, 5.73], [-9.52, 1.336, 5.702], [-5.714, 1.345, 5.72], [-11.437, 0.006, 5.694], [-7.612, -0.008, 5.717], [-3.809, -0.004, 5.712], [-0.003, 4.03, 7.592], [-3.81, 4.04, 7.639], [-7.614, 4.047, 7.65], [-9.514, 2.696, 7.58], [-5.715, 2.689, 7.619], [-1.91, 2.684, 7.643], [-0.007, 5.396, 9.464], [-3.806, 5.377, 9.548], [-9.522, 1.35, 9.477], [-7.615, 5.401, 9.568], [-5.707, 1.338, 9.529], [-1.911, 1.344, 9.587], [-9.427, 2.794, 11.285], [-0.005, 4.01, 11.351], [-3.826, 3.968, 11.439], [-5.805, 2.677, 11.402], [-7.58, 4.156, 11.546], [-1.903, 2.644, 11.528], [-11.164, 0.172, 12.997], [-9.307, 1.479, 13.151], [-5.899, 1.432, 13.38], [-4.213, 4.882, 13.505], [-1.798, 1.31, 13.55], [-7.613, 4.91, 14.326], [-10.362, 4.562, 15.048], [-4.366, 1.963, 15.502], [-1.65, 4.688, 15.597], [-10.101, 1.946, 15.694], [-7.22, 2.128, 15.707], [-1.535, 2.023, 15.886], [-4.597, 4.621, 15.9], [-8.675, 3.384, 17.727], [-8.655, 0.654, 17.731], [-5.911, 0.638, 17.778], [-3.014, 0.626, 17.812], [-2.998, 3.323, 17.834], [-0.126, 3.355, 17.833], [-5.906, 3.325, 17.833], [-0.139, 0.637, 17.841], [-4.457, 1.97, 19.93], [-1.572, 4.672, 19.967], [-10.116, 1.996, 19.92], [-7.291, 4.679, 19.945], [-4.437, 4.668, 19.94], [-1.576, 1.979, 19.977], [-10.12, 4.691, 19.896], [-7.302, 1.985, 19.954], [-2.999, 3.331, 22.068], [-0.123, 0.648, 22.072], [-8.728, 3.339, 22.081], [-5.876, 0.621, 22.061], [-5.873, 3.321, 22.061], [-2.996, 0.629, 22.065], [-0.121, 3.35, 22.079], [-8.727, 0.638, 22.078], [-4.428, 1.954, 24.135], [-1.55, 4.704, 24.235], [-10.159, 1.996, 24.214], [-7.298, 4.659, 24.244], [-4.458, 4.662, 24.19], [-1.549, 1.998, 24.177], [-10.139, 4.708, 24.27], [-7.303, 1.961, 24.174]]}, "structure_relaxed_in_r2scan": {"lattice_angstrom": [[0.0, 5.388, 0.0], [-11.43, 0.0, 0.0], [2.468, -0.453, 41.761]], "species": ["Pd", "Pd", "Pd", "Pd", "Pd", "Pd", "Pd", "Pd", "S", "Pd", "Pd", "Pd", "Y", "Y", "Y", "Y", "S", "S", "S", "S", "S", "S", "Zn", "Zn", "Zn", "Zn", "Zn", "Zn", "S", "S", "S", "S", "S", "S", "Zn", "Zn", "Zn", "S", "S", "S", "Zn", "Zn", "Zn", "S", "S", "S", "Zn", "Zn", "Zn", "S", "S", "S", "Zn", "Zn", "Zn", "S", "S", "S", "Zn", "Zn", "Zn", "S", "S", "S", "Zn", "Zn", "Zn", "S", "S", "S", "Zn", "Zn", "Zn", "S", "S", "S", "Zn", "Zn", "Zn", "Zn", "Zn", "S", "Zn", "S", "S", "Zn", "S", "S", "Zn", "S", "Zn", "Zn", "S", "S", "Zn", "S", "Y", "S", "Y", "Y", "Y", "Pd", "Pd", "Pd", "Pd", "Pd", "Pd", "Pd", "Pd", "Pd", "Pd", "Pd", "Y", "Y", "Y", "Y", "Pd", "Pd", "Pd", "Pd", "Pd", "Pd", "Pd", "Pd", "Pd", "Pd", "Pd", "Pd", "Y", "Y", "Y", "Y", "Pd", "Pd", "Pd", "Pd"], "cartesian_positions_angstrom": [[-5.472, 3.774, -15.549], [-8.301, 3.648, -15.496], [-11.263, 3.78, -15.448], [-5.527, 1.107, -15.447], [-8.279, 0.969, -15.414], [-11.14, 1.123, -15.321], [-2.618, 3.827, -15.339], [-2.591, 1.204, -15.302], [-9.472, 2.035, -13.61], [-6.789, 4.962, -13.528], [-1.212, 5.24, -13.408], [-4.638, 2.463, -13.313], [-4.049, 5.185, -13.38], [-9.724, 4.716, -13.263], [-1.798, 2.439, -12.201], [-7.176, 1.937, -11.831], [-0.181, 4.346, -11.451], [-7.758, 4.511, -11.422], [-3.961, 3.649, -11.23], [-9.472, 1.498, -9.614], [-1.943, 1.352, -9.618], [-5.773, 1.321, -9.517], [-3.85, 5.347, -9.551], [-11.378, 5.544, -9.466], [-7.704, 5.462, -9.212], [-1.92, 2.705, -7.712], [-9.563, 2.692, -7.652], [-5.692, 2.688, -7.639], [-0.012, 4.071, -7.647], [-3.816, 4.052, -7.61], [-7.629, 3.987, -7.513], [-1.904, 1.376, -5.747], [-9.543, 1.352, -5.718], [-5.708, 1.35, -5.71], [-11.448, -0.001, -5.724], [-7.626, 0.032, -5.681], [-3.795, 0.013, -5.714], [-11.43, 4.041, -3.81], [-7.62, 4.041, -3.81], [-3.81, 4.041, -3.81], [-9.525, 2.694, -3.81], [-5.715, 2.694, -3.81], [-1.905, 2.694, -3.81], [-9.525, 1.347, -1.905], [-5.715, 1.347, -1.905], [-1.905, 1.347, -1.905], [-7.62, 0.0, -1.905], [-3.81, 0.0, -1.905], [-11.43, 0.0, -1.905], [-7.62, 4.041, 0.0], [-3.81, 4.041, 0.0], [-11.43, 4.041, 0.0], [-5.715, 2.694, 0.0], [-1.905, 2.694, 0.0], [-9.525, 2.694, 0.0], [-5.715, 1.347, 1.905], [-1.905, 1.347, 1.905], [-9.525, 1.347, 1.905], [-3.81, 0.0, 1.905], [-11.43, 0.0, 1.905], [-7.62, 0.0, 1.905], [-3.81, 4.041, 3.81], [-11.43, 4.041, 3.81], [-7.62, 4.041, 3.81], [-1.905, 2.694, 3.81], [-9.525, 2.694, 3.81], [-5.715, 2.694, 3.81], [-1.908, 1.354, 5.731], [-9.519, 1.339, 5.703], [-5.71, 1.348, 5.721], [-11.435, 0.007, 5.701], [-7.611, -0.008, 5.725], [-3.807, -0.004, 5.721], [0.001, 4.034, 7.592], [-3.804, 4.048, 7.643], [-7.609, 4.051, 7.65], [-9.509, 2.701, 7.588], [-5.709, 2.697, 7.625], [-1.909, 2.691, 7.648], [0.002, 5.399, 9.469], [-3.799, 5.375, 9.569], [-9.514, 1.352, 9.481], [-7.602, 5.41, 9.572], [-5.694, 1.347, 9.529], [-1.903, 1.346, 9.575], [-9.41, 2.79, 11.306], [0.014, 4.004, 11.338], [-3.806, 3.984, 11.467], [-5.784, 2.687, 11.418], [-7.57, 4.155, 11.532], [-1.892, 2.641, 11.533], [-11.168, 0.136, 13.011], [-9.312, 1.474, 13.173], [-5.874, 1.427, 13.371], [-4.136, 4.991, 13.509], [-1.791, 1.271, 13.498], [-7.608, 4.904, 14.303], [-10.362, 4.527, 15.016], [-4.42, 1.97, 15.594], [-1.649, 4.69, 15.66], [-10.123, 1.908, 15.751], [-7.232, 2.126, 15.675], [-1.563, 2.011, 15.804], [-4.593, 4.631, 15.875], [-8.681, 3.376, 17.711], [-8.664, 0.637, 17.729], [-5.919, 0.634, 17.748], [-3.012, 0.628, 17.798], [-2.998, 3.32, 17.812], [-0.158, 3.343, 17.819], [-5.914, 3.337, 17.806], [-0.166, 0.63, 17.842], [-4.462, 1.968, 19.929], [-1.579, 4.673, 19.996], [-10.123, 1.992, 19.932], [-7.293, 4.678, 19.957], [-4.438, 4.663, 19.921], [-1.571, 1.982, 19.936], [-10.132, 4.682, 19.901], [-7.313, 1.983, 19.933], [-3.0, 3.325, 22.066], [-0.136, 0.649, 22.077], [-8.73, 3.339, 22.076], [-5.882, 0.623, 22.053], [-5.878, 3.319, 22.052], [-3.0, 0.629, 22.063], [-0.138, 3.347, 22.081], [-8.729, 0.639, 22.074], [-4.431, 1.956, 24.119], [-1.561, 4.702, 24.239], [-10.167, 2.004, 24.18], [-7.295, 4.66, 24.208], [-4.459, 4.662, 24.189], [-1.56, 1.995, 24.197], [-10.135, 4.72, 24.281], [-7.308, 1.96, 24.195]]}}], "notes_on_the_results": {"notes": ["in cells 1 and 2 the two interfaces together are rich in the semiconductor's anions, as the search could choose among a face's endings and add atoms; a real contact with fewer to draw on could have another barrier", "in all of its cells the two crystals have mixed, so the interface isn't abrupt: the barrier there is that of the mixed layer found, and not of the contact's own crystal and face, and the interface energy includes the heat of that reaction, as far as this thin cell and short search let it go", "the search could add or remove atoms at the chemical potentials given, as if from a reservoir, and the interface energy includes what that gained; had the two crystals been their only source, with pure elements left over, the same cells would give 1.50 J/m², or less if those elements reacted in turn", "the calculated gap is 0.2 to 0.4 eV narrower than the measured one"]}, "run_times": ["structure search with the learned potential PET-MAD, 4 runs (88 to 209 atoms): 435 to 900 s each on 16 vCPUs (AMD EPYC).", "r²SCAN relaxation in our DFT code (209 atoms): 152 s on 60 vCPUs (AMD EPYC).", "r²SCAN single point in our DFT code (209 atoms): 1,121 s on 60 vCPUs (AMD EPYC).", "r²SCAN relaxation in our DFT code (136 atoms): 237 s on 16 vCPUs (AMD EPYC).", "r²SCAN single point in our DFT code (136 atoms): 189 s on 16 vCPUs (AMD EPYC)."]}